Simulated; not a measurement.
{"film": "amorphous In–Ga–Zn oxide (In:Ga:Zn = 1:1:2)", "defect": "one added H", "method": "Plane-wave PAW DFT in VASP 6.6.1, with the potentials In_d, Ga_d_GW, Zn, O and H, at 450 eV, in a periodic amorphous cell of about 72 metal atoms, made self-consistent at the one k-point (¼, ¼, ¼). Each run begins with a rough one in PBEsol, which in a charged cell gives a BRMIX warning, as it starts from neutral atoms. Every run is a single point at a structure that r²SCAN relaxed in our DFT code, in a cell that a learned potential had quenched. A defect's structure is a minimum from a search about one site. It needn't be the lowest there, nor its charge the stable one. The cell has one defect for about 100 O, and a uniform background cancels any charge. Its O are matched to the perfect film's by the least movement, which also names any vacant site, and a distance from the defect is from the nearest of that site and its H. The O K edge is the absorption of X-rays by one O's 1s electron, in the dipole approximation, as the mean of three polarisations. The cell is made self-consistent, without spin, with a whole 1s electron or half of one taken from that O and from the cell, in the meta-GGA r²SCAN or LAK. With that density held, the empty levels are found at four special k-points. A line's energy is its level, plus the cost in total energy of the whole hole in the same functional, plus one constant for each method, which puts crystalline ZnO's highest peak at 537.6 eV, the median of seven published spectra, which span 1.1 eV. Lines are Gaussians, 1 eV wide at half height, and there are no vibrations or excitations of a second electron. Everything is for 528 to 548 eV. The edge is where the cross-section first reaches 0.25 Mb, the mean energy is weighted by it, and a peak is a maximum that stands out by 3% of the highest. An initial-state shift is the depth of r²SCAN's 1s level with no hole, less the mean in the perfect cell. For that, the levels of the half of the atoms that lie furthest from the defect are aligned with the perfect cell's. The O is the hydroxyl's, or at a vacancy the one within 4 Å whose level the vacancy changes most, up or down. It's compared with the O at the same site of the perfect film. A film's spectrum would be the mean over all its O. The initial-state shifts aren't corrected for the charged defect's periodic images or background. In, Ga and Zn count as bonded to O within 2.65, 2.35 and 2.5 Å, and to H within 2.45, 2.2 and 2.25, and H to O within 1.3.", "film's_making": "The film is modelled by 8 cubic, periodic and stoichiometric cells of 162 atoms, with no surface and no hydrogen of their own. A learned potential cooled each from a melt, at 30 K/ps from 1,900 to 700 K, at no pressure. Most compositions were cooled more slowly, but those like this one then tend to crystallise. r²SCAN relaxed the cells to zero pressure, though a cube keeps a shear stress of about 1 GPa, and aged them: it put a vacancy (neutral, and +2) or a proton at each O, or a hydride beside each metal atom, relaxed, undid that and relaxed again, and kept any form that was over 0.04 eV lower with no O–O or metal–metal bond. A wider search can still find lower ones. A sputtered or ALD film isn't made so, and its structure may differ.", "known_errors": "At three sites in r²SCAN with a whole hole, a 3×3×3 mesh in place of the four k-points changed the cross-section by 1% on average, and moved the edge and peaks by at most 0.1 eV, though a faint peak can come or go. No larger cell was tried, and no second code has repeated a spectrum.", "lab_check": "Six measured peaks of crystalline β-Ga₂O₃, In₂O₃ and Mg(OH)₂ were compared with our nearest ones. On the scale that we had fixed beforehand, from the highest peaks of ZnO and MgO, r²SCAN's with a whole hole were 1.0 eV off on average, or 30% of the peaks' spacing, which misses our bar of 15%. That matched different peaks of MgO, so after seeing the spectra we set the scale here on ZnO alone. On it the miss is 0.5 eV (15%) with a whole hole in either functional, which is no fresh test. Half a hole does as well on the oxides, but gives no separate first peak in the hydroxide. The heights weren't checked, and we found no measured spectrum of a film like these or of a defect.", "series": "O K edges: added H atoms in amorphous In–Ga–Zn oxide (In:Ga:Zn = 1:1:2)", "cell": {"name": "cell 8, site 121", "atoms_with_no_defect": "In18 Ga18 Zn36 O90", "side_Å": 12.73, "film's_density_g/cm³": 5.67}, "charge": "+1", "hydrogen_is": "a hydroxyl", "atoms_within_4_Å_of_the_defect_or_described_below,_by_their_numbers_in_this_cell,_xyz_in_Å": "H 162: 0.00 0.00 0.00; O 77: -0.06 -0.35 0.94; O 146: 0.28 0.47 -1.47; Ga 35: 1.51 -1.14 1.56; Zn 44: 2.28 0.71 -1.01; O 156: -0.55 2.47 0.82; Ga 30: -0.09 -0.99 -2.47; In 16: -1.43 0.84 2.14; In 9: -0.26 2.49 -1.31; O 105: 0.96 -2.21 -1.49; O 106: 2.95 -0.37 0.66; Zn 49: -2.55 -1.76 -0.72; O 121: -3.20 -0.23 0.20; O 74: 1.81 2.55 -0.72; Ga 33: 0.11 -3.22 -0.24; Zn 65: 1.30 2.78 1.24; O 87: 1.17 -2.97 1.33; O 119: -1.69 -1.82 -2.44; O 114: -1.59 -3.10 0.29; O 104: 1.30 -0.86 3.34; O 83: -2.40 2.42 -1.60; O 159: -1.95 -0.80 3.29; Zn 53: -3.65 0.95 -1.24", "about_this_form": ["The film doesn't go back once this defect is undone, so its changes include a lasting rearrangement."], "O": "atom 77", "is": "a hydroxyl's O", "neighbours_(and_how_many_O_each_metal_has)": "Ga at 1.87 Å (4 O), In at 2.16 Å (5 O); H at 1.006 Å", "from_the_defect_Å": 1.01, "in_the_perfect_film": "Ga at 1.83 Å (4 O), Zn at 1.98 Å (4 O), In at 2.11 Å (5 O)", "moved_from_there_Å": 0.28, "initial-state_shift_in_r²SCAN_eV": 0.5, "of_which_the_change_from_the_perfect_film_eV": 1.02, "absorption_in_the_perfect_film": {"cross-section_in_Mb_at_every_0.5_eV_from_528_eV": {"r²SCAN, whole hole": "0.00 0.00 0.00 0.00 0.01 0.02 0.07 0.16 0.38 0.64 0.71 0.73 0.77 0.71 0.72 0.77 0.78 0.82 0.85 0.80 0.77 0.75 0.72 0.69 0.62 0.49 0.42 0.40 0.39 0.38 0.38 0.38 0.37 0.34 0.33 0.37 0.40 0.40 0.39 0.39 0.38", "r²SCAN, half a hole": "0.00 0.00 0.00 0.01 0.02 0.05 0.10 0.22 0.42 0.60 0.66 0.66 0.63 0.68 0.80 0.82 0.86 0.97 0.98 0.97 0.97 0.92 0.87 0.87 0.78 0.67 0.59 0.53 0.50 0.50 0.49 0.47 0.42 0.38 0.41 0.44 0.45 0.45 0.43 0.42 0.44", "LAK, whole hole": "0.00 0.00 0.00 0.00 0.01 0.03 0.07 0.17 0.38 0.61 0.67 0.72 0.77 0.72 0.73 0.77 0.76 0.79 0.82 0.78 0.75 0.72 0.68 0.65 0.59 0.47 0.41 0.39 0.38 0.38 0.38 0.37 0.35 0.33 0.33 0.37 0.39 0.40 0.39 0.38 0.37"}, "peaks_in_eV_(and_Mb)": {"r²SCAN, whole hole": "533.9 (0.77), 536.9 (0.85)", "r²SCAN, half a hole": "533.3 (0.66), 536.7 (0.99)", "LAK, whole hole": "533.9 (0.77), 536.9 (0.82), 546.3 (0.40)"}, "edge_eV": {"r²SCAN, whole hole": 531.75, "r²SCAN, half a hole": 531.6, "LAK, whole hole": 531.72}, "mean_energy_eV": {"r²SCAN, whole hole": 538.64, "r²SCAN, half a hole": 538.89, "LAK, whole hole": 538.63}}, "absorption_with_the_defect": {"cross-section_in_Mb_at_every_0.5_eV_from_528_eV": {"r²SCAN, whole hole": "0.00 0.00 0.00 0.00 0.00 0.00 0.00 0.00 0.02 0.06 0.16 0.38 0.58 0.60 0.60 0.63 0.69 0.77 0.76 0.71 0.73 0.80 0.87 1.16 1.60 1.50 1.05 0.73 0.58 0.51 0.48 0.45 0.43 0.42 0.41 0.41 0.38 0.35 0.35 0.34 0.34", "r²SCAN, half a hole": "0.00 0.00 0.00 0.00 0.00 0.00 0.00 0.02 0.04 0.09 0.20 0.38 0.49 0.54 0.51 0.52 0.64 0.75 0.72 0.70 0.76 0.76 0.69 0.67 0.78 1.07 1.39 1.44 1.32 1.17 0.97 0.76 0.66 0.60 0.55 0.49 0.43 0.43 0.43 0.42 0.45", "LAK, whole hole": "0.00 0.00 0.00 0.00 0.00 0.00 0.00 0.00 0.02 0.05 0.13 0.33 0.53 0.57 0.59 0.66 0.73 0.78 0.76 0.70 0.74 0.82 0.86 1.10 1.53 1.51 1.04 0.69 0.56 0.51 0.49 0.46 0.43 0.42 0.41 0.40 0.39 0.35 0.35 0.35 0.33"}, "peaks_in_eV_(and_Mb)": {"r²SCAN, whole hole": "536.7 (0.78), 540.1 (1.64)", "r²SCAN, half a hole": "536.6 (0.75), 538.2 (0.77), 541.3 (1.46)", "LAK, whole hole": "536.6 (0.79), 540.2 (1.61)"}, "edge_eV": {"r²SCAN, whole hole": 533.24, "r²SCAN, half a hole": 533.14, "LAK, whole hole": 533.33}, "mean_energy_eV": {"r²SCAN, whole hole": 539.84, "r²SCAN, half a hole": 540.5, "LAK, whole hole": 539.88}}, "change_from_the_perfect_film_eV": {"edge": {"r²SCAN, whole hole": 1.49, "r²SCAN, half a hole": 1.54, "LAK, whole hole": 1.61}, "mean energy": {"r²SCAN, whole hole": 1.2, "r²SCAN, half a hole": 1.62, "LAK, whole hole": 1.25}}, "run_times": ["r²SCAN ground state, with core levels and field gradients, in VASP, 2 runs (162 to 163 atoms): 657 to 724 s each on 16 vCPUs (AMD EPYC, Intel Xeon).", "r²SCAN single point with a core hole, and its absorption at that density, in VASP, 2 runs (162 to 163 atoms): 2,050 to 2,231 s each on 16 vCPUs (AMD EPYC).", "r²SCAN single point with half a core hole, and its absorption at that density, in VASP, 2 runs (162 to 163 atoms): 1,640 to 2,657 s each on 16 vCPUs (AMD EPYC).", "LAK single point with a core hole, and its absorption at that density, in VASP, 2 runs (162 to 163 atoms): 1,987 to 2,300 s each on 16 vCPUs (Intel Xeon).", "LAK ground state, with core levels and field gradients, in VASP, 2 runs (162 to 163 atoms): 1,160 to 1,196 s each on 16 vCPUs (Intel Xeon)."]}